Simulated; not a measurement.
{"formula": "Ti2MoGa3", "space_group": "Cmmm", "property": "electric field gradients and quadrupole couplings", "method": {"name": "r²SCAN", "program": "dft", "known_error": "In our tests on 74 crystals, none a known magnet or with a U, 83 quadrupole couplings lay typically 10% from the measured ones, but small ones can be far off, and in four salts with nearly degenerate d orbitals Fe's Mössbauer splittings were mostly 1.6 to 3 times too large."}, "notes": ["The gradients are for atoms at rest. Vzz is the tensor's principal value of largest size. A coupling is the size of eQVzz/h, for the isotope's tabulated quadrupole moment Q (Stone, IAEA, INDC(NDS)-0833, 2021). A site's number counts its element's sites in the structure's order.", "The gradients are those of the magnetic state, whose order, uneven filling of the orbitals or slight distortion can give a site a gradient or an asymmetry that the structure's symmetry forbids. Where it makes a site's atoms differ, the largest is given. An NQR line leaves out the hyperfine field of that order, which would split it."], "caution": "Some of these results are doubtful; see the notes after them.", "values": {"sites": {"Ti": {"Vzz_1e21_V_per_m2": -1.56, "asymmetry": 0.88, "isotope": "49Ti", "quadrupole_coupling_size_MHz": 9.3, "highest_NQR_line_MHz": 1.83}, "Mo": {"Vzz_1e21_V_per_m2": -6.54, "asymmetry": 0.32, "isotope": "95Mo", "quadrupole_coupling_size_MHz": 3.48, "highest_NQR_line_MHz": 1.02}, "Ga1": {"Vzz_1e21_V_per_m2": -10.3, "asymmetry": 0.42, "Vzz_axis": "along a", "isotope": "69Ga", "quadrupole_coupling_size_MHz": 42.6, "highest_NQR_line_MHz": 21.9}, "Ga2": {"Vzz_1e21_V_per_m2": -6.53, "asymmetry": 0.68, "Vzz_axis": "along a", "isotope": "69Ga", "quadrupole_coupling_size_MHz": 27.0, "highest_NQR_line_MHz": 14.5}}}, "structure": {"cell": {"a": 4.147, "b": 12.922, "c": 3.448}, "sites": [["Ti", "4i", 0, 0.336, 0], ["Mo", "2c", 0.5, 0, 0.5], ["Ga", "2a", 0, 0, 0], ["Ga", "4j", 0, 0.1582, 0.5]], "relaxed_in": "r²SCAN", "starting_structure": "a calculated one from the Alexandria database"}, "ground_state": {"method": "r²SCAN", "program": "dft", "energy_above_hull_meV_per_atom": 45, "magnetic_order": "antiferromagnetic", "kind_of_order_is_decided_in_this_method": false}, "notes_on_the_results": {"notes": ["By Löwdin's projections, Ga1's p orbital along the axis of Vzz holds 0.95 electrons, and the two across it 0.67 each on average; Ga2's p orbital along the axis of Vzz holds 0.92 electrons, and the two across it 0.78 each on average. These counts move charge from anions to cations, so they compare only between sites with like neighbours, and to about 0.03 electron. In our tests such counts followed large changes of a gradient, but not always those of about 10%.", "At Ti and Mo, a coarser mesh of k-points may change the gradient by up to a quarter, or by 0.04 × 10²¹ V/m² where it is small.", "Where the asymmetry is near 1, Vzz's sign and axis say little.", "The remaining notes are on the crystal's structure and ground state.", "The magnetic order is undecided, since the lowest states are too close to rank with confidence. Only some starts reach its moments, and DFT often gives such a metal moments that the real one lacks, so this one's may not be real."]}, "run_times": {"this_property": ["r²SCAN single point with electric field gradients, 2 runs (12 atoms, spin-polarised): 24 s (480 k-points) and 47 s (1,080 k-points) on 16 vCPUs (AMD EPYC).", "r²SCAN single point (12 atoms, 480 k-points, spin-polarised): 30 s on 16 vCPUs (AMD EPYC).", "Together these used 27 vCPU-minutes."]}}